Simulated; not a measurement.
{"formula": "Y2Au3Ga4Al", "space_group": "P-4m2", "property": "optical response and colour of a metal", "method": {"name": "r²SCAN", "program": "dft", "known_error": "In our tests on 21 metals, its reflectance near 633 nm missed the measured one by 4 percentage points in the median, but by 19 to 28 in copper, TiN and AuAl₂, and in an earlier test by 38 in VN."}, "notes": ["The spectrum is that of independent particles, without local fields or spin–orbit coupling. The free electrons' damping isn't calculated, but taken as 0.1 eV. The transitions between bands are smeared by 0.1 eV, and their lifetimes, which would smooth peaks and dips, are left out.", "A reflectance is a flat surface's at normal incidence, and the colour is that of its mirror reflection in daylight. They and ε are means over polarisations. The film is free-standing and has that mean ε, and the sunlight is AM1.5G. The sphere is far smaller than the wavelength, and a value for a range is a mean over photon energy. The dip is the lowest clear local minimum from 390 to 750 nm, and its place is only rough.", "r²SCAN puts the filled d bands of Au too high, so any transitions from them begin too low, in a true metal by some tenths of an eV.", "The lowest plasmon is taken as the first energy at which ε₁ rises through zero with an ε₂ under 2, or under 5 if that zero is sharp. The strongest peak of energy loss can lie far higher. Over 8 eV ε₁ often grazes zero, so the plasmon can be many eV wide, and another zero could have counted. Its energy hasn't been tested against measurement."], "values": {"unscreened_plasma_energy_of_free_electrons_eV": 4.99, "least_unscreened_plasma_energy_over_polarisations_eV": 4.2, "polarisation_of_plasmon_and_onset": "across c", "lowest_plasmon_eV": 13.95, "interband_onset_eV": null, "reflectance_percent": {"450 nm": 49, "550 nm": 54, "633 nm": 55, "650 nm": 56}, "permittivity_at_633_nm": {"ε1": -0.97, "ε2": 20}, "dip_in_reflectance": {"wavelength_nm": 420, "reflectance_percent": 48}, "interband_ε2": {"0.5 eV": 41, "0.75 eV": 31, "1 eV": 23, "1.25 eV": 18, "1.5 eV": 19, "2 eV": 20, "3 eV": 15, "5 eV": 7.0}, "plasmonic_quality_−ε1/ε2_at_633_nm": 0.05, "colour_CIELAB": {"L*": 78, "a*": -1, "b*": 4, "C*": 4}, "sunlight_absorbed_by_an_opaque_piece_percent": 42, "daylight_through_a_10_nm_film_percent": 24, "width_of_hyperbolic_range_eV": 0.0, "absorption_of_a_small_sphere_in_water_um2_per_um3": {"400 to 700 nm": 15, "700 to 1350 nm": 6.4}, "mean_interband_ε2_from_800_to_2500_nm": 25}, "structure": {"cell": {"a": 4.109, "c": 11.366}, "sites": [["Y", "2g", 0, 0.5, 0.2434], ["Au", "1a", 0, 0, 0], ["Au", "2g", 0, 0.5, 0.6417], ["Ga", "1c", 0.5, 0.5, 0.5], ["Ga", "1d", 0, 0, 0.5], ["Ga", "2g", 0, 0.5, 0.8589], ["Al", "1b", 0.5, 0.5, 0]], "relaxed_in": "r²SCAN", "starting_structure": "a calculated one from the Alexandria database"}, "ground_state": {"method": "r²SCAN", "program": "dft", "energy_above_hull_meV_per_atom": 10, "magnetic_order": "none"}, "notes_on_the_results": {"notes": ["The free electrons' plasma energy is 4.99 eV (5.3 across c and 4.2 along c). The plasmon is given for light polarised across c, where the crystal conducts best. That polarisation's ε₁ first rises through zero at 1.36 eV, but with an ε₂ of 21 that is too damped to count as a plasmon. The lowest zero that is sharp, or has little loss, is the plasmon at 13.95 eV.", "Up to 8 eV, the mean ε₂ of the transitions between bands has a local peak of 23 at 1.8 eV. For light polarised across c, the ε₂ of the transitions between bands is already over 1 at 0.3 eV, the lowest energy that is looked at, so no onset is given. A clear window, in which it stays under 1 just above the plasmon, is looked for only where the plasmon lies under 5 eV.", "At 633 nm, by axis, ε is −2.3 + 21i across c and 1.8 + 19i along c. Depending on the polarisation, it reflects 57% across c and 52% along c, a contrast of 5 points.", "The absorption of a small sphere of it in water has no strong, clear peak between 0.5 and 5 eV, but rises to 75 μm² per μm³ by 5 eV. The sphere's plasmon needs ε₁ near −3.5 and a small ε₂.", "From 1.73 eV to 2.96 eV, ε₁ is negative for one polarisation and positive for another, and that is the widest of several such stretches. But to count as hyperbolic it has to be larger in size than ε₂ in both, and no such range is 0.05 eV wide. Within that stretch it comes nearest at 2.44 eV, where ε is −3.3 + 15i across c and 3.2 + 18i along c."]}, "run_times": {"this_property": ["r²SCAN single point with independent-particle optics (10 atoms, 324 k-points, 162-point k-mesh for the optics, 135 bands, k·p interpolation between the k-points): 2.0 min on 4 vCPUs (AMD EPYC)."]}}